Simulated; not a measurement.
{"formula": "BaMg6Ge2", "space_group": "P4/mmm", "property": "plasma frequency and Fermi velocity", "method": {"name": "r²SCAN", "program": "The DFT code and BoltzTraP2 26.3.1", "known_error": "In our tests on 28 metals, its plasma frequencies missed the measured ones by 13% in the median and were mostly too high, most of all in the magnets Fe and FeSn, at 1.7 and 2.6 times the measured."}, "notes": ["BoltzTraP2 interpolated the bands from 252 irreducible k-points. The sums over the Fermi surface are at 300 K, without spin–orbit coupling. The plasma frequency is Drude's, unscreened. All electrons are taken to have one mean free path λ, which isn't calculated. Correlations that make electrons heavier are left out."], "values": {"plasma_frequency_eV": 4.5, "rms_fermi_velocity_1e5_m_per_s": 8.58, "resistivity_times_mean_free_path_1e-16_ohm_m2": 21.5, "lowest_plasma_frequency_eV": 4.24, "highest_plasma_frequency_eV": 4.98, "resistivity_times_mean_free_path_along_best_axis_1e-16_ohm_m2": 19.0, "resistivity_times_mean_free_path_along_worst_axis_1e-16_ohm_m2": 23.1}, "structure": {"cell": {"a": 4.578, "c": 10.285}, "sites": [["Ba", "1a", 0, 0, 0], ["Mg", "1b", 0, 0, 0.5], ["Mg", "1d", 0.5, 0.5, 0.5], ["Mg", "4i", 0, 0.5, 0.2851], ["Ge", "2h", 0.5, 0.5, 0.1335]], "relaxed_in": "r²SCAN", "starting_structure": "a calculated one from the Alexandria database"}, "ground_state": {"method": "r²SCAN", "program": "dft", "energy_above_hull_meV_per_atom": 42, "magnetic_order": "none"}, "notes_on_the_results": {"notes": ["The plasma frequency is 4.24 eV in the ab plane and 4.98 along c, with a root mean square of 4.50. On their own k-mesh, these sums have 0.25 states per eV and atom at the Fermi level.", "The resistivity times λ is 23.1 × 10⁻¹⁶ Ω m² in the ab plane and 19.0 along c, with a harmonic mean of 21.5."]}, "run_times": {"this_property": ["r²SCAN single point with band energies (9 atoms, 196 k-points, bands at 50 k-points): 16 s on 4 vCPUs (AMD EPYC).", "r²SCAN single point with band energies, 4 runs (9 atoms, 196 k-points): from 8 s (bands at 105 k-points) to 13 s (bands at 320 k-points) on 16 vCPUs (AMD EPYC), summing to 43 s.", "BoltzTraP2, band interpolation and Boltzmann transport, 3 runs (9 atoms, 4 bands): from 8 s (50 irreducible k-points) to 11 s (252 irreducible k-points) on 4 vCPUs (AMD EPYC), summing to 29 s.", "Together these used 14 vCPU-minutes."]}}